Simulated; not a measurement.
{"formula": "Sr2ScPd3Sb4", "space_group": "P-4m2", "property": "relaxed structure and formation energy", "method": {"name": "r²SCAN", "program": "dft", "known_error": "On compounds other than oxides and halides in our tests, it missed measured formation enthalpies by 0.06 eV per atom and volumes by 1.6% on average. Its competing phases and elements may have used any of our builds. Put on one zero, their energies agreed within 0.13 meV per atom in nine of ten, but about one magnetic run in fifty ended in another state."}, "notes": ["A learned potential took the relaxation's first steps, and DFT finished it. No distortion of lower symmetry was looked for, except any that an order of spins or orbitals brings, so the crystal may be unstable against one.", "The values with spin–orbit coupling rest on a further run, with no atom moved. All the others leave it out.", "The hull is built from a list of measured and predicted phases of these elements, in the same method. Most of those were relaxed by a learned potential and then loosely by DFT, which in a few left the potential's cell as it was.", "In our tests the cohesive energies of 22 transition metals missed by 0.4 eV per atom on average, and a compound carries its elements' errors in proportion.", "The states at the Fermi level are averaged over about 0.1 eV.", "A label such as Pd1 counts that element's sites, in the structure's order.", "Our list of phases has no other structure of this formula, so none was compared."], "values": {"formation_energy_eV_per_atom": -0.919, "energy_above_hull_meV_per_atom": 71, "cohesive_energy_eV_per_atom": 3.93, "band_gap_eV": 0.0, "states_at_fermi_level_per_eV_per_atom": 0.49, "unenhanced_sommerfeld_coefficient_mJ_per_K2_per_mol_of_atoms": 1.15, "density_g_per_cm3": 6.95, "volume_Å3_per_atom": 24.52, "magnetic_order": "none", "formation_energy_with_spin_orbit_eV_per_atom": -0.915, "band_gap_with_spin_orbit_eV": 0.0, "states_at_fermi_level_with_spin_orbit_per_eV_per_atom": 0.47, "dimensions_of_bonding": 3, "is_polar": false, "nearest_neighbours_Å": {"Pd–Sb": 2.71, "Sc–Sb": 2.84, "Sr–Pd": 3.51}, "neighbours": {"Sr": "6 Pd (4 at 3.51 and 2 at 3.80 Å), 8 Sb (4 at 3.51 and 4 at 3.63 Å) and 2 Sc at 3.80 Å", "Sc": "4 Sb at 2.84 Å, 4 Pd at 3.23 Å and 4 Sr at 3.80 Å", "Pd1": "4 Sb at 2.84 Å, 4 Sc at 3.23 Å and 4 Sr at 3.80 Å", "Pd2": "5 Sb (1 at 2.71 and 4 at 2.72 Å) and 4 Sr at 3.51 Å", "Sb1 and Sb2": "4 Pd at 2.72 Å, 4 Sb at 3.23 Å and 4 Sr at 3.63 Å [distorted cuboctahedron]", "Sb3": "3 Pd (1 at 2.71 and 2 at 2.84 Å), 2 Sc at 2.84 Å and 4 Sr at 3.51 Å"}, "lowest_mixture_of_other_formulas": [{"formula": "SrPd2Sb2", "space_group": "P4/nmm", "share_of_atoms": 0.5, "formation_energy_eV_per_atom": -0.828, "structure_is_from": "the Materials Project"}, {"formula": "ScPdSb", "space_group": "F-43m", "share_of_atoms": 0.3, "formation_energy_eV_per_atom": -1.141, "structure_is_from": "the Materials Project"}, {"formula": "SrSb", "space_group": "P-62m", "share_of_atoms": 0.2, "formation_energy_eV_per_atom": -1.17, "structure_is_by_analogy": true}], "energy_above_that_mixture_meV_per_atom": 71}, "structure": {"cell": {"a": 4.573, "c": 11.722}, "sites": [["Sr", "2g", 0, 0.5, 0.259], ["Sc", "1a", 0, 0, 0], ["Pd", "1b", 0.5, 0.5, 0], ["Pd", "2g", 0, 0.5, 0.6254], ["Sb", "1c", 0.5, 0.5, 0.5], ["Sb", "1d", 0, 0, 0.5], ["Sb", "2g", 0, 0.5, 0.8568]], "relaxed_in": "r²SCAN", "before_relaxation": {"source": "a calculated one from the Alexandria database", "space_group": "P-4m2", "cell": {"a": 4.583, "c": 11.86}, "sites": [["Sr", "2g", 0, 0.5, 0.258], ["Sc", "1a", 0, 0, 0], ["Pd", "1b", 0.5, 0.5, 0], ["Pd", "2g", 0, 0.5, 0.629], ["Sb", "1c", 0.5, 0.5, 0.5], ["Sb", "1d", 0, 0, 0.5], ["Sb", "2g", 0, 0.5, 0.8575]]}}, "notes_on_the_results": {"notes": ["The formation energy is relative to fcc Sr (ferromagnetic in r²SCAN, unlike the real metal; the moments lower that metal by about 8 meV per Sr atom), hcp Sc (ferromagnetic in r²SCAN, unlike the real metal; the moments lower that metal by about 40 meV per Sc atom), fcc Pd (ferromagnetic in r²SCAN, unlike the real metal; the moments lower that metal by about 10 meV per Pd atom) and rhombohedral Sb.", "No lower state came from starting with parallel or opposed spins."]}, "run_times": {"relaxation_and_ground_state": ["The learned potential PET-MAD, first guess at the structure, which DFT may not use (10 atoms): 11 s on 4 vCPUs (AMD EPYC).", "r²SCAN single point, 10 runs: from 15 s (10 atoms, 128 k-points, light settings) to 82 s (20 atoms, 64 k-points, spin-polarised, light settings) on 4 vCPUs (Intel Xeon), summing to 6.5 min.", "r²SCAN single point (20 atoms, 64 k-points, spin-polarised, light settings): 38 s on 16 vCPUs (Intel Xeon).", "r²SCAN relaxation (10 atoms, 144 k-points, 5 steps): 41 s on 4 vCPUs (Intel Xeon).", "r²SCAN relaxation (10 atoms, 384 k-points, 4 steps): 23 s on 16 vCPUs (Intel Xeon).", "r²SCAN single point with band energies (10 atoms, 196 k-points, bands at 101 k-points): 22 s on 16 vCPUs (Intel Xeon).", "r²SCAN single point with density of states (10 atoms, 147 k-points, 1,176-point k-mesh for the density of states): 28 s on 16 vCPUs (Intel Xeon).", "r²SCAN+SOC single point with density of states (10 atoms, 147 k-points, 1,176-point k-mesh for the density of states): 82 s on 16 vCPUs (Intel Xeon).", "Together these used 81 vCPU-minutes."]}}